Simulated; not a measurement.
{"formula": "HfAuZn", "space_group": "P6_3/mmc", "property": "relaxed structure and formation energy", "method": {"name": "r²SCAN", "program": "our DFT code", "known_error": "On alloys and other crystals with few anions or none in our tests, it missed measured formation enthalpies by 0.05 eV per atom and volumes by 1.5% on average. Its competing phases and elements may have used any of our builds. Put on one zero, their energies agreed within 0.13 meV per atom in nine of ten, but about one magnetic run in fifty ended in another state."}, "notes": ["A learned potential took the relaxation's first steps, and DFT finished it. No distortion of lower symmetry was looked for, except any that an order of spins or orbitals brings, so the crystal may be unstable against one.", "The values with spin–orbit coupling rest on a further run, with no atom moved. All the others leave it out. In our tests on six compounds, our DFT code and VASP differed by 0.01 eV per atom on average in the coupling's effect on the formation energy.", "The hull is built from a list of measured and predicted phases of these elements, in the same method. Most of those were relaxed by a learned potential and then loosely by DFT, which in a few left the potential's cell as it was.", "In our tests the cohesive energies of 22 transition metals missed by 0.4 eV per atom on average, and a compound carries its elements' errors in proportion.", "The states at the Fermi level are averaged over about 0.1 eV.", "The formation energy is relative to hcp Hf, fcc Au and hcp Zn."], "caution": "Some of these results are doubtful; see the notes after them.", "structure": {"cell": {"a": 4.522, "c": 5.845}, "sites": [["Hf", "2a", 0, 0, 0], ["Au", "2c", "1/3", "2/3", 0.25], ["Zn", "2d", "1/3", "2/3", 0.75]], "relaxed_in": "r²SCAN", "before_relaxation": {"source": "a calculated one from the Alexandria database", "space_group": "P6_3/mmc", "cell": {"a": 4.574, "c": 5.846}, "sites": [["Hf", "2a", 0, 0, 0], ["Au", "2c", "1/3", "2/3", 0.25], ["Zn", "2d", "1/3", "2/3", 0.75]]}}, "values": {"formation_energy_eV_per_atom": -0.449, "energy_above_hull_meV_per_atom": 20, "cohesive_energy_eV_per_atom": 4.2, "band_gap_eV": 0.0, "states_at_fermi_level_per_eV_per_atom": 0.51, "unenhanced_sommerfeld_coefficient_mJ_per_K2_per_mol_of_atoms": 1.21, "density_g_per_cm3": 14.14, "volume_Å3_per_atom": 17.25, "magnetic_order": "none", "formation_energy_with_spin_orbit_eV_per_atom": -0.48, "band_gap_with_spin_orbit_eV": 0.0, "states_at_fermi_level_with_spin_orbit_per_eV_per_atom": 0.51, "dimensions_of_bonding": 3, "is_polar": false, "nearest_neighbours_Å": {"Au–Zn": 2.61, "Hf–Hf": 2.92}, "neighbours": {"Hf": "2 Hf at 2.92 Å, 6 Au at 2.99 Å and 6 Zn at 2.99 Å", "Au": "5 Zn (3 at 2.61 and 2 at 2.92 Å) and 6 Hf at 2.99 Å", "Zn": "5 Au (3 at 2.61 and 2 at 2.92 Å) and 6 Hf at 2.99 Å"}, "shortest_distances_of_other_pairs_Å": {"Au–Au": 3.92, "Zn–Zn": 3.92}, "lowest_mixture_of_other_formulas": [{"formula": "Hf7Au10", "space_group": "Cmce", "share_of_atoms": 0.567, "formation_energy_eV_per_atom": -0.603, "structure_is_from": "the Materials Project"}, {"formula": "Hf6Zn23", "space_group": "Fm-3m", "share_of_atoms": 0.351, "formation_energy_eV_per_atom": -0.219, "structure_is_from": "Alexandria"}, {"formula": "HfZn2", "space_group": "Fd-3m", "share_of_atoms": 0.082, "formation_energy_eV_per_atom": -0.288, "structure_is_from": "the Materials Project"}], "energy_above_that_mixture_meV_per_atom": -7}, "notes_on_the_results": {"notes": ["The crystal lies 20 meV per atom above another structure of this formula, one from OQMD in space group P-62m. That structure has a formation energy of −0.469 eV per atom and 17.8 Å³ per atom, and is listed with 9 atoms in its primitive cell. On its own mesh of k-points, that structure's gap is zero in r²SCAN.", "No lower state came from starting with parallel or opposed spins."]}, "run_times": {"relaxation_and_ground_state": ["The learned potential PET-MAD, first guess at the structure, which DFT may not use (6 atoms): 12 s on 4 vCPUs (AMD EPYC).", "Our DFT code, r²SCAN single point, 11 runs: from 11 s (6 atoms, 384 k-points, light settings) to 85 s (12 atoms, 192 k-points, spin-polarised, light settings) on 4 vCPUs (Intel Xeon), summing to 7.3 min.", "Our DFT code, r²SCAN relaxation (6 atoms, 567 k-points, 6 steps): 26 s on 4 vCPUs (Intel Xeon).", "Our DFT code, r²SCAN relaxation (6 atoms, 1,089 k-points, 4 steps): 9 s on 16 vCPUs (Intel Xeon).", "Our DFT code, r²SCAN single point with band energies (6 atoms, 567 k-points, bands at 182 k-points): 34 s on 4 vCPUs (Intel Xeon).", "Our DFT code, r²SCAN single point with density of states (6 atoms, 245 k-points, 1,960-point k-mesh for the density of states): 26 s on 4 vCPUs (Intel Xeon).", "Our DFT code, r²SCAN+SOC single point with density of states (6 atoms, 245 k-points, 1,960-point k-mesh for the density of states): 11 s on 16 vCPUs (Intel Xeon).", "Together these used 41 vCPU-minutes."]}}